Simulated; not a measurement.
{"formula": "ScZnGaAl", "space_group": "Pmmm", "property": "orbital make-up of the electronic states", "method": {"name": "r²SCAN, with Löwdin's projections of the states", "program": "our DFT code", "known_error": "In our tests on 61 crystals, our DFT code and VASP agreed within 0.05 eV on a centre and 1 point on a share nine times in ten, but another choice of orbitals often changes a share by 10 to 60% of itself, and typically moves a centre by 0.1 eV, or by 0.3 for an early metal's d and 0.7 for a metal's p."}, "notes": ["Our DFT code projects the states on free atoms' orbitals, made orthogonal by Löwdin's method, and our own script averages over energy, so counts and shares are approximate.", "A shell's centre is the mean energy of the middle 80% of its filled states, over all its element's atoms, and its marks are the means around their 10% and 90% points. Its count includes its share of the bonds, so a formally empty shell has one too.", "In our tests against measurement (in arXiv:1505.05245 and arXiv:2007.11150), r²SCAN put the d states of Zn and Cd 1.6 to 3.2 eV too high.", "Energies are from the Fermi level, and states are counted down to −17 eV. A shell may have gaps between its marks, so its centre is a mean and needn't be a level. Weight in a distant band can pull a mark far out, and the centre too.", "Densities of states are of both spins, and are converged to about 5%, except beside narrow peaks and in dips. Those at the Fermi level are averaged over about 0.1 eV, so beside a steep edge they take in its tail.", "The rest of the states lies in shells that aren't named, such as most elements' outer s, or in no orbital, as between the atoms. Most metals' empty p shells aren't projected on, so their neighbours' counts and shares take in part of that weight.", "The d shell of Sc is wide enough to take in part of the neighbours' states, so its weight in the filled states and at the Fermi level can be too high."], "structure": {"cell": {"a": 4.013, "b": 4.037, "c": 4.09}, "sites": [["Sc", "1a", 0, 0, 0], ["Zn", "1d", 0.5, 0, 0.5], ["Ga", "1f", 0.5, 0.5, 0], ["Al", "1g", 0, 0.5, 0.5]], "relaxed_in": "r²SCAN", "starting_structure": "a calculated one from the Alexandria database"}, "values": {"filled_shells": {"Sc 3d": {"electrons_per_atom": 2.2, "centre_eV": -1.89, "lower_mark_eV": -5.6, "upper_mark_eV": -0.4}, "Zn 3d": {"electrons_per_atom": 9.9, "centre_eV": -7.52, "lower_mark_eV": -7.7, "upper_mark_eV": -7.3}, "Ga 4s": {"electrons_per_atom": 1.2, "centre_eV": -6.58, "lower_mark_eV": -9.3, "upper_mark_eV": -2.7}, "Ga 4p": {"electrons_per_atom": 2.6, "centre_eV": -3.19, "lower_mark_eV": -7.3, "upper_mark_eV": -0.8}, "Al 3p": {"electrons_per_atom": 2.4, "centre_eV": -3.44, "lower_mark_eV": -8.0, "upper_mark_eV": -0.8}}, "states_at_the_fermi_level_per_eV_per_atom": 0.27, "mean_states_per_eV_per_atom_in_ranges_from_the_fermi_level": {"−1.5 to 0 eV": 0.46, "−0.3 to 0 eV": 0.28, "0 to 0.3 eV": 0.28, "0 to 1.5 eV": 0.3}, "shares_at_the_fermi_level_percent": {"Sc 3d": 50, "Al 3p": 17, "Ga 4p": 16, "Ga 4s": 1, "Zn 3d": 1, "the rest": 14}, "states_at_the_fermi_level_per_eV_per_atom_of_its_element": {"Sc 3d": 0.55, "Zn 3d": 0.011, "Ga 4s": 0.015, "Ga 4p": 0.18, "Al 3p": 0.19}}, "ground_state": {"method": "r²SCAN", "program": "our DFT code", "energy_above_hull_meV_per_atom": 7, "magnetic_order": "none"}, "notes_on_the_results": {"notes": ["Within 1.5 eV of the Fermi level the density of states, per eV and atom and averaged over about 0.1 eV, is highest (0.58) at −1.30 eV. Within 1.5 eV of the Fermi level it is lowest (0.27) at −0.05 eV."]}, "run_times": {"this_property": ["Our DFT code, r²SCAN single point with density of states (4 atoms, 9×9×9 k-mesh, 16×16×16 k-mesh for the density of states): 27 s on 4 vCPUs (AMD EPYC)."]}}